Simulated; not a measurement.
{"formula": "NiRu2Rh2", "space_group": "C2/c", "property": "orbital make-up of the electronic states", "method": {"name": "r²SCAN, with Löwdin's projections of the states", "program": "our DFT code", "known_error": "In our tests on 61 crystals, our DFT code and VASP agreed within 0.05 eV on a centre and 1 point on a share nine times in ten, but another choice of orbitals often changes a share by 10 to 60% of itself, and typically moves a centre by 0.1 eV, or by 0.3 for an early metal's d and 0.7 for a metal's p."}, "notes": ["Our DFT code projects the states on free atoms' orbitals, made orthogonal by Löwdin's method, and our own script averages over energy, so counts and shares are approximate.", "A shell's centre is the mean energy of the middle 80% of its filled states, over all its element's atoms, and its marks are the means around their 10% and 90% points. Its count includes its share of the bonds, so a formally empty shell has one too.", "Energies are from the Fermi level, and states are counted down to −12 eV. A shell may have gaps between its marks, so its centre is a mean and needn't be a level. Weight in a distant band can pull a mark far out, and the centre too.", "Densities of states are of both spins, and are converged to about 5%, except beside narrow peaks and in dips. Those at the Fermi level are averaged over about 0.1 eV, so beside a steep edge they take in its tail.", "The rest of the states lies in shells that aren't named, such as most elements' outer s, or in no orbital, as between the atoms. Most metals' empty p shells aren't projected on, so their neighbours' counts and shares take in part of that weight.", "The remaining notes are on the crystal's structure and ground state.", "r²SCAN can give a metal moments that are too large, or that the real one lacks, and can choose the wrong order."], "values": {"filled_shells": {"Ni 3d": {"electrons_per_atom": 8.7, "centre_eV": -2.12, "lower_mark_eV": -4.2, "upper_mark_eV": -0.6}, "Ru 4d": {"electrons_per_atom": 7.2, "centre_eV": -3.25, "lower_mark_eV": -5.7, "upper_mark_eV": -0.8}, "Rh 4d": {"electrons_per_atom": 8.2, "centre_eV": -3.42, "lower_mark_eV": -5.7, "upper_mark_eV": -0.9}}, "states_at_the_fermi_level_per_eV_per_atom": 1.13, "mean_states_per_eV_per_atom_in_ranges_from_the_fermi_level": {"−1.5 to 0 eV": 1.17, "−0.3 to 0 eV": 1.08, "0 to 0.3 eV": 1.21, "0 to 1.5 eV": 1.15}, "shares_at_the_fermi_level_percent": {"Ru 4d": 37, "Rh 4d": 35, "Ni 3d": 23, "the rest": 5}, "states_at_the_fermi_level_per_eV_per_atom_of_its_element": {"Ni 3d": 1.31, "Ru 4d": 1.05, "Rh 4d": 0.98}}, "structure": {"cell": {"a": 8.976, "b": 4.606, "c": 6.776, "beta": 111.13}, "sites": [["Ni", "4e", 0, 0.1698, 0.25], ["Ru", "8f", 0.1005, 0.3335, 0.9475], ["Rh", "8f", 0.1952, 0.1634, 0.6448]], "relaxed_in": "r²SCAN", "starting_structure": "a calculated one from the Alexandria database"}, "ground_state": {"method": "r²SCAN", "program": "our DFT code", "energy_above_hull_meV_per_atom": 72, "magnetic_order": "ferromagnetic"}, "notes_on_the_results": {"notes": ["Within 1.5 eV of the Fermi level the density of states, per eV and atom and averaged over about 0.1 eV, is highest (1.48) at +0.90 eV. Within 1.5 eV of the Fermi level it is lowest (0.37) at the upper end of that range."]}, "run_times": {"this_property": ["Our DFT code, r²SCAN single point with density of states (10 atoms, 486 k-points, 2,816-point k-mesh for the density of states, spin-polarised): 3.1 min on 16 vCPUs (Intel Xeon)."]}}